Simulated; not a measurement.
{"formula": "CuO", "space_group": "P4_2/mmc", "property": "relaxed structure and ground state", "method": {"name": "revPBE", "program": "dft", "in_general": "The crystal is relaxed with density functional theory in a plane-wave PAW code, using revPBE, a GGA functional, with spin. DFT starts from a learned potential's guess (PET-MAD or PET-OMat) where that lies near the starting structure, and from the starting structure too where the guess goes far. A few collinear magnetic orders are tried wherever a moment survives, and the relaxation keeps the starting symmetry unless such an order lowers it. All this is at 0 K, for perfectly ordered crystals, without zero-point energy, spin–orbit coupling, a Hubbard U or long-range dispersion forces."}, "structure": {"cell": {"a": 2.978, "c": 5.182}, "sites": [["Cu", "2c", 0, 0.5, 0], ["O", "2e", 0, 0, 0.25]], "relaxed_in": "revPBE", "starting_structure": "a measured one from the Crystallography Open Database", "before_relaxation": {"space_group": "C2/c", "cell": {"a": 4.684, "b": 3.423, "c": 5.129, "beta": 99.54}, "sites": [["Cu", "4c", 0.25, 0.25, 0], ["O", "4e", 0, 0.0816, 0.25]]}}, "values": {"volume_Å3_per_atom": 11.49, "density_g_per_cm3": 5.75, "formation_energy_eV_per_atom": -0.461, "band_gap_eV": 0.0, "magnetic_order": "none"}, "measured": ["The calculation began from the structure of COD 7212242 (Volanti et al., CrystEngComm, 2010, doi:10.1039/b922978g)."], "notes_on_the_results": {"notes": ["Relaxed CuO: space group P4_2/mmc, 4 atoms in the primitive cell, 11.49 Å³ per atom, 5.75 g/cm³", "The crystal began in space group C2/c with 4 atoms in the primitive cell, and ended within 0.03 Å of this higher symmetry.", "Neighbours: Cu has 4 O at 1.97 Å [CuO₄ square, angles 82 to 98°]. O has 4 Cu at 1.97 Å. The shortest Cu–Cu distance is 2.98 Å.", "DFT ends in this structure both from the starting structure and from a learned potential's guess.", "Formation energy: −0.461 eV per atom, from fcc Cu (space group Fm-3m) and O₂ molecules.", "Magnetism: no moments.", "This is the lowest state found from seven collinear starts. On the structure relaxed from parallel spins, rougher runs with fewer k-points give the states these energies in meV per Cu, by the share of other Cu–Cu pairs that are opposed: all at 2.98 Å (0.2 μB on Cu), −1.8; no moments, 0. With each relaxed and with the full k-points, none of them keeps its moments.", "Band gap (revPBE): none, so it is a metal. The density of states at the Fermi level, averaged over about 0.1 eV, is 0.56 per eV per atom."]}, "run_times": {"this_calculation": ["revPBE single point, 19 runs: from 4 s (4 atoms, 243 k-points, spin-polarised) to 10 s (8 atoms, 250 k-points, spin-polarised, light settings) on 4 vCPUs (AMD EPYC), summing to 1.8 min.", "revPBE relaxation, 4 runs (4 atoms): from 4 s (300 k-points, 2 steps) to 16 s (4,356 k-points, 4 steps) on 4 vCPUs (AMD EPYC), summing to 38 s.", "revPBE relaxation, 2 runs (8 atoms, 420 k-points, spin-polarised, 8 steps): 13 to 14 s each on 16 vCPUs (AMD EPYC).", "revPBE single point with band energies (4 atoms, 968 k-points, bands at 403 k-points): 5 s on 4 vCPUs (AMD EPYC).", "Together these used 17 vCPU-minutes."]}}